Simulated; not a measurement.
{"formula": "CaPd7Te2", "space_group": "I4/mmm", "property": "relaxed structure and formation energy", "method": {"name": "r²SCAN", "program": "our DFT code", "known_error": "On compounds other than oxides and halides in our tests, it missed measured formation enthalpies by 0.06 eV per atom and volumes by 1.6% on average. Its competing phases and elements may have used any of our builds. Put on one zero, their energies agreed within 0.13 meV per atom in nine of ten, but about one magnetic run in fifty ended in another state."}, "notes": ["A learned potential took the relaxation's first steps, and DFT finished it. No distortion of lower symmetry was looked for, except any that an order of spins or orbitals brings, so the crystal may be unstable against one.", "The values with spin–orbit coupling rest on a further run, with no atom moved. All the others leave it out. In our tests on six compounds, our DFT code and VASP differed by 0.01 eV per atom on average in the coupling's effect on the formation energy.", "The hull is built from a list of measured and predicted phases of these elements, in the same method. Most of those were relaxed by a learned potential and then loosely by DFT, which in a few left the potential's cell as it was.", "In our tests the cohesive energies of 22 transition metals missed by 0.4 eV per atom on average, and a compound carries its elements' errors in proportion.", "The states at the Fermi level are averaged over about 0.1 eV.", "A label such as Pd1 counts that element's sites, in the structure's order.", "The formation energy is relative to fcc Ca, fcc Pd (ferromagnetic in r²SCAN, unlike the real metal; the moments lower that metal by about 10 meV per Pd atom) and trigonal Te.", "Our list of phases has no other structure of this formula, so none was compared."], "values": {"formation_energy_eV_per_atom": -0.394, "energy_above_hull_meV_per_atom": 116, "cohesive_energy_eV_per_atom": 3.93, "band_gap_eV": 0.0, "states_at_fermi_level_per_eV_per_atom": 0.5, "unenhanced_sommerfeld_coefficient_mJ_per_K2_per_mol_of_atoms": 1.17, "density_g_per_cm3": 9.19, "volume_Å3_per_atom": 18.79, "magnetic_order": "none", "formation_energy_with_spin_orbit_eV_per_atom": -0.382, "band_gap_with_spin_orbit_eV": 0.0, "states_at_fermi_level_with_spin_orbit_per_eV_per_atom": 0.5, "dimensions_of_bonding": 3, "is_polar": false, "nearest_neighbours_Å": {"Pd–Te": 2.64, "Ca–Pd": 2.91, "Pd–Pd": 2.91}, "neighbours": {"Ca": "12 Pd (8 at 2.91 and 4 at 2.98 Å) [cuboctahedron]", "Pd1": "8 Pd at 2.91 Å and 4 Ca at 2.98 Å [cuboctahedron]", "Pd2": "4 Te at 2.70 Å and 6 Pd (4 at 2.98 and 2 at 3.29 Å) [PdTe₄ tetrahedron, angles 102 to 113°]", "Pd3": "2 Te at 2.64 Å (106° apart), 2 Ca at 2.91 Å and 7 Pd (2 at 2.91, 4 at 2.98 and 1 at 3.29 Å)", "Te": "8 Pd (4 at 2.64 and 4 at 2.70 Å) [TePd₈ cube]"}, "lowest_mixture_of_other_formulas": [{"formula": "Pd5Te", "space_group": "C2/m", "share_of_atoms": 0.6, "formation_energy_eV_per_atom": -0.208, "structure_is_by_analogy": true}, {"formula": "CaTe", "space_group": "Fm-3m", "share_of_atoms": 0.2, "formation_energy_eV_per_atom": -1.925, "structure_is_from": "the Materials Project"}, {"formula": "Pd", "share_of_atoms": 0.2}], "energy_above_that_mixture_meV_per_atom": 116}, "structure": {"cell": {"a": 4.211, "c": 21.193}, "sites": [["Ca", "2a", 0, 0, 0], ["Pd", "2b", 0, 0, 0.5], ["Pd", "4d", 0, 0.5, 0.25], ["Pd", "8g", 0, 0.5, 0.0949], ["Te", "4e", 0, 0, 0.3299]], "relaxed_in": "r²SCAN", "before_relaxation": {"source": "a calculated one from the Alexandria database", "space_group": "I4/mmm", "cell": {"a": 4.259, "c": 21.172}, "sites": [["Ca", "2a", 0, 0, 0], ["Pd", "2b", 0, 0, 0.5], ["Pd", "4d", 0, 0.5, 0.25], ["Pd", "8g", 0, 0.5, 0.0956], ["Te", "4e", 0, 0, 0.3298]]}}, "notes_on_the_results": {"notes": ["Through its 4 Te, Pd2 shares edges with 6 Pd, and corners with 16 Pd (Pd–Te–Pd 102 to 178°). Through its 2 Te, Pd3 shares an edge with 1 Pd, and corners with 12 Pd (Pd–Te–Pd 69 to 178°). That count leaves out Ca.", "No lower state came from starting with parallel or opposed spins."]}, "run_times": {"relaxation_and_ground_state": ["The learned potential PET-MAD, first guess at the structure, which DFT may not use (10 atoms): 10 s on 4 vCPUs (AMD EPYC).", "Our DFT code, r²SCAN single point, 8 runs (10 atoms): from 10 s (200 k-points, light settings) to 33 s (243 k-points, spin-polarised, light settings) on 4 vCPUs (Intel Xeon), summing to 2.9 min.", "Our DFT code, r²SCAN single point, 3 runs (20 atoms, 100 k-points, spin-polarised, light settings): 20 to 29 s each on 16 vCPUs (Intel Xeon), summing to 75 s.", "Our DFT code, r²SCAN relaxation, 2 runs (10 atoms): 7 s (243 k-points, 5 steps) and 26 s (576 k-points, 6 steps) on 16 vCPUs.", "Our DFT code, r²SCAN single point with band energies (10 atoms, 256 k-points, bands at 119 k-points): 8 s on 16 vCPUs (AMD EPYC).", "Our DFT code, r²SCAN single point with density of states (10 atoms, 147 k-points, 1,176-point k-mesh for the density of states): 50 s on 4 vCPUs (Intel Xeon).", "Our DFT code, r²SCAN+SOC single point with density of states (10 atoms, 147 k-points, 1,176-point k-mesh for the density of states): 38 s on 16 vCPUs (Intel Xeon).", "Together these used 57 vCPU-minutes."]}}